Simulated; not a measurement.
{"formula": "Mn2GaCr3Se8", "space_group": "R-3m", "property": "effective masses", "method": {"name": "r²SCAN without spin–orbit coupling or phonons, as the bare bands' conductivity masses, averaged over each edge's carriers at 300 K", "program": "The DFT code and BoltzTraP2 26.3.1", "known_error": "We have no test on magnets, whose masses depend strongly on the functional."}, "notes": ["A carrier's mass is the harmonic mean over directions.", "The distance to the next band is the least at one k-point, among the states within 0.1 eV of the edge.", "Spin–orbit coupling splits a degenerate valence top, and can make the holes' density-of-states mass lighter.", "The moments are held in their order, which a real crystal may have lost at 300 K. Another order, even of nearly the same energy, can halve or double a heavy mass.", "The remaining notes are on the crystal's structure and ground state.", "r²SCAN can choose the wrong magnetic order, or give one to a crystal that really has none."], "caution": "Some of these results are doubtful; see the notes after them.", "values": {"electron_mass_mₑ": 0.31, "electron_masses_by_direction_mₑ": {"in the ab plane": 0.29, "along c": 0.35}, "electron_density_of_states_mass_mₑ": 0.28, "effective_density_of_conduction_states_at_300_K_per_cm3": 3.8e+18, "distance_to_the_next_conduction_band_of_its_spin_eV": 0.71, "hole_mass_mₑ": 1.3, "hole_masses_by_direction_mₑ": {"in the ab plane": 0.93, "along c": 10}, "hole_density_of_states_mass_mₑ": 2.4, "effective_density_of_valence_states_at_300_K_per_cm3": 9.5e+19, "distance_to_the_next_valence_band_of_its_spin_eV": 0.0}, "structure": {"cell": {"a": 7.552, "c": 18.51}, "sites": [["Mn", "6c", 0, 0, 0.3757], ["Ga", "3a", 0, 0, 0], ["Cr", "9d", 0.5, 0, 0.5], ["Se", "6c", 0, 0, 0.2387], ["Se", "18h", 0.1536, 0.8464, 0.0881]], "relaxed_in": "r²SCAN", "starting_structure": "a calculated one, made by putting other elements into a structure from the Materials Project or the Crystallography Open Database and relaxing it with the learned potential PET-OMat"}, "ground_state": {"method": "r²SCAN", "program": "dft", "energy_above_hull_meV_per_atom": 32, "magnetic_order": "antiferromagnetic"}, "notes_on_the_results": {"notes": ["Two bands of one spin meet at the valence top.", "The gap of these bands, 0.63 eV, is well under HSE06's, 1.06, but HSE06 can overstate the gaps of such compounds, so either may be the nearer.", "The magnetic cell is twice as large as the crystal's primitive cell. That folds the bands, so the next band can be the same one, brought from another wavevector.", "The remaining notes are on the crystal's structure and ground state.", "Without a U, the gap in r²SCAN of a compound with moments on an open d shell can be several times too narrow."]}, "run_times": {"this_property": ["r²SCAN single point with band energies, 6 runs (28 atoms, 200 k-points, spin-polarised): from 43 s (bands at 16 k-points) to 4.3 min (bands at 320 k-points) on 16 vCPUs (AMD EPYC), summing to 14 min.", "BoltzTraP2, band interpolation and Boltzmann transport (28 atoms, 14 bands, 284 irreducible k-points): 8 s on 4 vCPUs (Intel Xeon).", "Together these used 3.9 vCPU-hours."]}}